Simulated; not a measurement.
{"formula": "Gd2Pd2Cd", "space_group": "P4/mbm", "property": "relaxed structure and formation energy", "method": {"name": "r²SCAN", "program": "dft", "known_error": "On alloys and other crystals with few anions or none in our tests, it missed measured formation enthalpies by 0.05 eV per atom and volumes by 1.5% on average. Its competing phases and elements may have used one too. Put on one zero, their energies agreed within 0.13 meV per atom in nine of ten, but about one magnetic run in fifty ended in another state."}, "notes": ["A learned potential took the relaxation's first steps, and DFT finished it. No distortion of lower symmetry was looked for, except any that an order of spins or orbitals brings, so the crystal may be unstable against one.", "The hull is built from a list of measured and predicted phases of these elements, in the same method. Most of those were relaxed by a learned potential and then loosely by DFT, which in a few left the potential's cell as it was.", "In our tests the cohesive energies of 22 transition metals missed by 0.4 eV per atom on average, and a compound carries its elements' errors in proportion.", "The states at the Fermi level are averaged over about 0.1 eV.", "Our list of phases has no other structure of this formula, so none was compared.", "r²SCAN can choose the wrong magnetic order in a metal."], "values": {"formation_energy_eV_per_atom": -0.772, "energy_above_hull_meV_per_atom": 0, "cohesive_energy_eV_per_atom": 4.23, "band_gap_eV": 0.0, "states_at_fermi_level_per_eV_per_atom": 0.63, "unenhanced_sommerfeld_coefficient_mJ_per_K2_per_mol_of_atoms": 1.48, "density_g_per_cm3": 9.49, "volume_Å3_per_atom": 22.38, "magnetic_order": "antiferromagnetic", "kind_of_order_is_decided_in_this_method": true, "net_moment_μB_per_formula_unit": 0.0, "dimensions_of_bonding": 3, "is_polar": false, "nearest_neighbours_Å": {"Pd–Pd": 2.79, "Gd–Pd": 2.87, "Pd–Cd": 3.02}, "neighbours": {"Gd": "6 Pd (2 at 2.87 and 4 at 3.01 Å), 4 Cd at 3.42 Å and 3 Gd (1 at 3.77 and 2 at 3.79 Å)", "Pd": "1 Pd at 2.79 Å, 6 Gd (2 at 2.87 and 4 at 3.01 Å) and 2 Cd at 3.02 Å", "Cd": "4 Pd at 3.02 Å and 8 Gd at 3.42 Å"}, "shortest_distances_of_other_pairs_Å": {"Cd–Cd": 3.79}, "lowest_mixture_of_other_formulas": [{"formula": "GdPdCd", "space_group": "P-62m", "share_of_atoms": 0.6, "formation_energy_eV_per_atom": -0.69, "structure_is_from": "the Materials Project"}, {"formula": "GdPd", "space_group": "Cmcm", "share_of_atoms": 0.4, "formation_energy_eV_per_atom": -0.849, "structure_is_from": "the Materials Project"}], "energy_above_that_mixture_meV_per_atom": -18}, "structure": {"cell": {"a": 7.688, "c": 3.787}, "sites": [["Gd", "4g", 0.1733, 0.6733, 0], ["Pd", "4h", 0.3716, 0.8716, 0.5], ["Cd", "2b", 0, 0, 0.5]], "relaxed_in": "r²SCAN", "before_relaxation": {"source": "a calculated one from the Materials Project", "space_group": "P4/mbm", "cell": {"a": 7.728, "c": 3.762}, "sites": [["Gd", "4g", 0.1728, 0.6728, 0], ["Pd", "4h", 0.3714, 0.8714, 0.5], ["Cd", "2b", 0, 0, 0.5]]}}, "notes_on_the_results": {"notes": ["The formation energy is relative to ferromagnetic hcp Gd, fcc Pd (ferromagnetic in r²SCAN, unlike the real metal; the moments lower it by about 10 meV per atom) and hcp Cd.", "The relaxed crystal is itself among the listed phases, one from the Materials Project, and the Materials Project or the COD lists a sample in its space group."]}, "run_times": {"relaxation_and_ground_state": ["r²SCAN single point, 5 runs (10 atoms, spin-polarised): from 19 s (54 k-points) to 49 s (192 k-points, light settings) on 4 vCPUs (AMD EPYC), summing to 2.9 min.", "r²SCAN single point, 10 runs (spin-polarised): from 14 s (20 atoms, 96 k-points, light settings) to 50 s (20 atoms, 200 k-points) on 16 vCPUs (AMD EPYC), summing to 4.0 min.", "r²SCAN relaxation, 2 runs (spin-polarised): 17 s (10 atoms, 160 k-points, 4 steps) and 95 s (20 atoms, 200 k-points, 5 steps) on 16 vCPUs (AMD EPYC).", "r²SCAN single point with band energies (20 atoms, 200 k-points, bands at 91 k-points, spin-polarised): 76 s on 16 vCPUs (AMD EPYC).", "Together these used 2.1 vCPU-hours."]}}